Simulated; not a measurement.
{"formula": "Rb2HPO4·2H2O", "space_group": "P2_1/c", "property": "effective masses", "method": {"name": "r²SCAN without spin–orbit coupling or phonons, as the bare bands' conductivity masses, averaged over each edge's carriers at 300 K", "program": "The DFT code and BoltzTraP2 26.3.1", "known_error": "We have no test on bands as narrow as its holes', whose masses depend strongly on the functional, and whose real carriers often hop as small polarons, while in our tests the electrons' masses of 12 semiconductors were 8% off HSE06's."}, "notes": ["A carrier's mass is the harmonic mean over directions.", "The distance to the next band is the least at one k-point, among the states within 0.1 eV of the edge.", "A density-of-states mass gives the effective density of states at 300 K, and can lie under the conductivity mass where a band isn't parabolic.", "Values are capped at 50 mₑ. A heavier mass is only rough, and the interpolation's noise can make it far too light.", "Coordinates of k are in the reciprocal axes of the conventional cell.", "The remaining notes are on the crystal's structure and ground state.", "The gap in r²SCAN is typically 20 to 30% too narrow, by our tests."], "values": {"electron_mass_mₑ": 0.49, "electron_masses_by_direction_mₑ": {"at 8° from [10−1]": 0.47, "across that direction": 0.5}, "electron_density_of_states_mass_mₑ": 0.49, "effective_density_of_conduction_states_at_300_K_per_cm3": 8.6e+18, "conduction_bottom_at": "Γ", "distance_to_the_next_conduction_band_eV": 0.72, "hole_mass_mₑ": 46, "hole_masses_by_direction_mₑ": {"normal to the bc plane": 25, "along c": "over 50", "along b": "over 50"}, "hole_density_of_states_mass_mₑ": 22, "effective_density_of_valence_states_at_300_K_per_cm3": 2.5e+21, "valence_top_at": "near k = (0.56, 0, −0.39)", "distance_to_the_next_valence_band_eV": 0.0}, "structure": {"cell": {"a": 7.411, "b": 13.623, "c": 7.778, "beta": 118.32}, "sites": [["Rb", "4e", 0.24, 0.0811, 0.2589], ["Rb", "4e", 0.247, 0.7346, 0.757], ["H", "4e", 0.1849, 0.5255, 0.3874], ["H", "4e", 0.1556, 0.5843, 0.9589], ["H", "4e", 0.2604, 0.2348, 0.9908], ["H", "4e", 0.3302, 0.5267, 0.1303], ["H", "4e", 0.3625, 0.582, 0.5646], ["P", "4e", 0.2358, 0.1456, 0.7394], ["O", "4e", 0.0774, 0.0792, 0.754], ["O", "4e", 0.1307, 0.2211, 0.5756], ["O", "4e", 0.2156, 0.5847, 0.4696], ["O", "4e", 0.301, 0.5892, 0.058], ["O", "4e", 0.3539, 0.2049, 0.9415], ["O", "4e", 0.405, 0.0898, 0.722]], "relaxed_in": "r²SCAN", "starting_structure": "a measured one from the Crystallography Open Database"}, "ground_state": {"method": "r²SCAN", "program": "dft", "energy_above_hull_meV_per_atom": 0, "magnetic_order": "none"}, "notes_on_the_results": {"notes": ["Holes, whose edge lies at a point near k = (0.56, 0, −0.39): 24.9 mₑ normal to the bc plane, 80 along c and 81 along b, with a harmonic mean of 46.1. Their density-of-states mass, with all bands and valleys, is 21.6 mₑ. At the edge's own wavevector, the next band lies 0.02 eV lower. Among the states within 0.1 eV of the edge, that vertical distance falls to zero."]}, "run_times": {"this_property": ["r²SCAN single point with band energies, 7 runs (56 atoms, 18 k-points): from 10 s (bands at 1 k-point) to 71 s (bands at 320 k-points) on 16 vCPUs (AMD EPYC), summing to 5.0 min.", "BoltzTraP2, band interpolation and Boltzmann transport (56 atoms, 11 bands, 482 irreducible k-points): 16 s on 4 vCPUs (AMD EPYC).", "Together these used 81 vCPU-minutes."]}}